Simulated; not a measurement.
{"formula": "CrSiO2", "space_group": "P2/c", "property": "magnetic ground state among collinear orders", "method": {"name": "r²SCAN+U (U = 1 eV on Cr)", "program": "dft", "known_error": "On oxides and halides with a U in our tests, it told rightly whether a magnet has a net moment or is an antiferromagnet in 158 of 184, missed measured ordered moments by 0.3 μB on average, and gave an order to 10 of 11 that really have none. Its competing phases and elements may have used one too. Put on one zero, their energies agreed within 0.13 meV per atom in nine of ten, but about one magnetic run in fifty ended in another state."}, "notes": ["The moments are spins alone, and a site's is that within a sphere whose radius is about 0.4 of its atom's shortest bond."], "caution": "Some of these results are doubtful; see the notes after them.", "values": {"magnetic_order": "antiferromagnetic", "kind_of_order_is_decided_in_this_method": true, "net_moment_μB_per_formula_unit": 0.0, "site_moments_μB": {"Cr": [2.4, -2.4]}, "list_of_orders": [{"order": "the ground state's order (spins opposed in 2/3 of the Cr–Cr pairs at 2.90 Å, 1/3 at 5.03 Å and 1/3 at 6.16 Å)", "energy_meV_per_magnetic_atom": -38}, {"order": "spins opposed in 2/3 of the Cr–Cr pairs at 2.90 Å, 1/3 at 5.03 Å and half at 6.16 Å", "energy_meV_per_magnetic_atom": -38}, {"order": "spins opposed in 2/3 of the Cr–Cr pairs at 2.90 Å, 1/3 at 5.03 Å and 2/3 at 6.16 Å", "energy_meV_per_magnetic_atom": -38}, {"order": "spins opposed in 2/3 of the Cr–Cr pairs at 2.90 Å, 2/3 at 5.03 Å and 2/3 at 6.16 Å", "energy_meV_per_magnetic_atom": -34}, {"order": "parallel spins", "energy_meV_per_magnetic_atom": 0}]}, "structure": {"cell": {"a": 6.19, "b": 2.861, "c": 5.015, "beta": 105.98}, "sites": [["Cr", "2e", 0, 0.2321, 0.25], ["Si", "2f", 0.5, 0.6565, 0.25], ["O", "4g", 0.1807, 0.2725, 0.6424]], "relaxed_in": "r²SCAN+U (U = 1 eV on Cr)", "starting_structure": "a calculated one from the Alexandria database"}, "ground_state": {"method": "r²SCAN+U", "program": "dft", "energy_above_hull_meV_per_atom": 615}, "notes_on_the_results": {"notes": ["By their coarse meshes of k-points, the list's energies can be several meV off.", "The crystal's relaxation began in space group R-3m with 4 atoms in the primitive cell, and didn't keep that symmetry.", "The lowest calculated mixture of competing phases rests on the fitted energy of Cr, with which that metal's compounds are usually off by 0.1 eV for each of its atoms, and seldom by over 0.3. Alloys and other metal-rich compounds of Cr are left out in r²SCAN+U, and one of them might lower the mixture.", "Spins are opposed in all of the Cr–Cr pairs at 2.84 Å and in all at 2.86 Å. The spins form (010) layers 1.3 to 1.5 Å apart, two up and two down.", "This is the lowest state found from ten collinear starts. The list's distances and energies, per Cr, are from rougher runs with fewer k-points, on the structure to which parallel spins first relaxed. With the two compared states relaxed and with the full k-points, this state lies 69 meV per Cr below parallel spins. The list leaves out further states, from −34 up.", "Parallel spins gain 18.1 meV per Cr by a distortion that changes the crystal's symmetry, to which an opposed order led, and the comparison allows for that.", "The electrons with a U may settle in several states, and this is the lowest that a search found in this cell.", "The crystal comes out as a metal with its U, which suits insulators: a U favours moments, and an order of charges or orbitals that would open a gap can be missed."]}}